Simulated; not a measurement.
{"formula": "LiNdGeO4", "space_group": "Pbcn", "property": "phonon spectrum", "method": {"name": "harmonic phonons by finite displacements in r²SCAN", "program": "Our DFT code for the forces and phonopy 4.13 for the interpolation, with our own scripts for the force constants and sums", "known_error": "In our tests of r²SCAN on insulators without moments, the highest optical frequency at Γ, without any longitudinal shift, was typically 1.3% from the measured one (91 crystals) and the entropy at 298 K 1.2% (62), with nine in ten within about 6 and 4%, but one soft polar mode was 30% too low."}, "notes": ["The force constants are from frozen waves at 8 distinct wavevectors, on a superlattice that is at least 10 Å across.", "The LO–TO splitting is from Born charges and ε∞ found by perturbation theory in our DFT code with r²SCAN.", "The optical frequencies at Γ are without the shift of the longitudinal modes.", "The sums over the modes are given whether or not the crystal survives to each temperature, and leave out anharmonicity and thermal expansion.", "The sums also lack the part of the 4f electrons that are held in the core.", "An instability between the calculated wavevectors could be missed, as could a weak one to a uniform strain.", "The Debye temperature is that of a Debye spectrum with the same mean frequency, and can lie far from the usual one, which rests on the sound waves.", "The dispersion's lines are in the reciprocal axes of the conventional cell, and run from Γ up to the wave that doubles the primitive cell. A point with * is interpolated, which is least sure for the lowest branches, and can make a real mode imaginary. At ζ = 0 the longitudinal modes have their shift for that direction.", "Wavevectors q are in the reciprocal axes of the conventional cell.", "Our tests of these vibrations against measurement had no crystal with a partly filled 4f shell in the core.", "The remaining notes are on the crystal's structure and ground state.", "Nd is calculated as trivalent, with its 4f electrons held in the core, so their moment and levels are left out. Its PAW file is pslibrary's, regenerated with an added f projector that was set by agreement with VASP.", "The gap in r²SCAN is usually too narrow, but the 4f levels that are left out, above all Pr's and Tb's, can really lie inside a wide gap, and make the real one narrower still."], "values": {"has_imaginary_modes": false, "highest_frequency_cm-1": 836, "optical_frequencies_at_gamma_cm-1": [77, 83, 84, 96, 114, 123, 127, 131, 133, 148, 155, 157, 168, 168, 178, 179, 183, 186, 187, 189, 214, 216, 220, 223, 225, 247, 257, 259, 261, 270, 281, 322, 322, 325, 332, 336, 337, 347, 348, 357, 368, 373, 379, 379, 379, 379, 380, 384, 399, 400, 403, 432, 439, 449, 451, 453, 453, 453, 479, 485, 489, 492, 515, 519, 524, 666, 667, 671, 672, 685, 690, 702, 728, 732, 733, 759, 762, 763, 764, 768, 770], "highest_longitudinal_frequency_at_gamma_cm-1": 836, "frequencies_at_zone_boundary_cm-1": {"q = (0, 1/2, 0)": [44, 44, 50, 50, 78, 78, 101, 101, 121, 121, 137, 137, 145, 145, 158, 158, 177, 177, 178, 178, 202, 202, 202, 202, 223, 223, 237, 237, 255, 255, 264, 264, 272, 272, 324, 324, 324, 324, 340, 340, 356, 356, 357, 357, 374, 374, 377, 377, 379, 379, 401, 401, 417, 417, 436, 436, 452, 452, 453, 453, 482, 482, 490, 490, 516, 516, 531, 531, 667, 667, 672, 672, 696, 696, 733, 733, 734, 734, 764, 764, 766, 766, 770, 770], "q = (1/2, 0, 1/2)": [87, 87, 87, 87, 113, 113, 113, 113, 133, 133, 133, 133, 157, 157, 157, 157, 171, 171, 171, 171, 209, 209, 209, 209, 216, 216, 216, 216, 256, 256, 256, 256, 283, 283, 283, 283, 336, 336, 336, 336, 351, 351, 351, 351, 375, 375, 375, 375, 410, 410, 410, 410, 437, 437, 437, 437, 448, 448, 448, 448, 453, 453, 453, 453, 497, 497, 497, 497, 676, 676, 676, 676, 698, 698, 698, 698, 745, 745, 745, 745, 788, 788, 788, 788], "q = (0, 0, 1/2)": [89, 89, 93, 93, 104, 104, 106, 106, 143, 143, 144, 144, 156, 156, 159, 159, 171, 171, 184, 184, 192, 192, 201, 201, 209, 209, 214, 214, 261, 261, 267, 267, 289, 289, 301, 301, 338, 338, 346, 346, 353, 353, 361, 361, 377, 377, 380, 380, 388, 388, 392, 392, 405, 405, 426, 426, 441, 441, 444, 444, 469, 469, 476, 476, 510, 510, 521, 521, 671, 671, 681, 681, 696, 696, 697, 697, 763, 763, 764, 764, 779, 779, 781, 781], "q = (1/2, 0, 0)": [89, 89, 99, 99, 104, 104, 113, 113, 133, 133, 146, 146, 150, 150, 156, 156, 166, 166, 179, 179, 194, 194, 203, 203, 209, 209, 233, 233, 244, 244, 259, 259, 276, 276, 317, 317, 335, 335, 345, 345, 351, 351, 365, 365, 378, 378, 387, 387, 395, 395, 404, 404, 414, 414, 424, 424, 428, 428, 452, 452, 462, 462, 465, 465, 508, 508, 515, 515, 669, 669, 678, 678, 687, 687, 688, 688, 746, 746, 759, 759, 776, 776, 824, 824], "q = (1/2, 1/2, 1/2)": [91, 91, 91, 91, 104, 104, 104, 104, 137, 137, 137, 137, 158, 158, 158, 158, 172, 172, 172, 172, 208, 208, 208, 208, 216, 216, 216, 216, 256, 256, 256, 256, 284, 284, 284, 284, 336, 336, 336, 336, 352, 352, 352, 352, 374, 374, 374, 374, 411, 411, 411, 411, 437, 437, 437, 437, 448, 448, 448, 448, 453, 453, 453, 453, 497, 497, 497, 497, 676, 676, 676, 676, 698, 698, 698, 698, 745, 745, 745, 745, 788, 788, 788, 788], "q = (1/2, 1/2, 0)": [95, 95, 100, 100, 101, 101, 122, 122, 125, 125, 131, 131, 158, 158, 163, 163, 169, 169, 172, 172, 193, 193, 207, 207, 207, 207, 236, 236, 242, 242, 265, 265, 265, 265, 323, 323, 336, 336, 339, 339, 356, 356, 366, 366, 378, 378, 379, 379, 398, 398, 403, 403, 417, 417, 426, 426, 427, 427, 449, 449, 463, 463, 465, 465, 512, 512, 512, 512, 672, 672, 674, 674, 684, 684, 691, 691, 746, 746, 763, 763, 773, 773, 823, 823], "q = (0, 1/2, 1/2)": [96, 96, 96, 96, 101, 101, 101, 101, 147, 147, 147, 147, 154, 154, 154, 154, 177, 177, 177, 177, 198, 198, 198, 198, 210, 210, 210, 210, 264, 264, 264, 264, 296, 296, 296, 296, 346, 346, 346, 346, 356, 356, 356, 356, 373, 373, 373, 373, 392, 392, 392, 392, 417, 417, 417, 417, 443, 443, 443, 443, 472, 472, 472, 472, 516, 516, 516, 516, 676, 676, 676, 676, 697, 697, 697, 697, 763, 763, 763, 763, 781, 781, 781, 781]}, "dispersion_cm-1": {"(ζ, 0, 0)": {"ζ = 0": [0, 0, 0, 77, 83, 84, 96, 114, 123, 131, 133, 139, 148, 155, 157, 168, 168, 178, 183, 186, 186, 187, 189, 216, 220, 223, 225, 247, 251, 257, 259, 261, 270, 294, 322, 322, 325, 332, 336, 337, 347, 356, 357, 368, 373, 379, 379, 379, 380, 384, 389, 399, 400, 403, 432, 439, 449, 451, 453, 453, 476, 485, 489, 492, 515, 519, 520, 524, 666, 667, 672, 676, 685, 690, 702, 728, 732, 759, 762, 763, 764, 768, 770, 836], "ζ = 1/4*": [56, 56, 91, 94, 95, 101, 101, 114, 114, 127, 138, 146, 150, 154, 158, 165, 169, 175, 179, 180, 187, 187, 203, 208, 213, 217, 221, 228, 256, 257, 257, 264, 273, 290, 315, 321, 322, 334, 338, 341, 342, 352, 363, 371, 372, 376, 380, 383, 386, 397, 405, 407, 412, 420, 422, 424, 426, 439, 453, 453, 472, 473, 476, 486, 508, 508, 515, 525, 667, 672, 673, 674, 685, 690, 693, 698, 750, 751, 759, 760, 770, 778, 797, 833], "ζ = 1/2": [89, 89, 99, 99, 104, 104, 113, 113, 133, 133, 146, 146, 150, 150, 156, 156, 166, 166, 179, 179, 194, 194, 203, 203, 209, 209, 233, 233, 244, 244, 259, 259, 276, 276, 317, 317, 335, 335, 345, 345, 351, 351, 365, 365, 378, 378, 387, 387, 395, 395, 404, 404, 414, 414, 424, 424, 428, 428, 452, 452, 462, 462, 465, 465, 508, 508, 515, 515, 669, 669, 678, 678, 687, 687, 688, 688, 746, 746, 759, 759, 776, 776, 824, 824]}, "(0, ζ, 0)": {"ζ = 0": [0, 0, 0, 77, 83, 84, 96, 114, 123, 127, 131, 133, 148, 155, 157, 168, 168, 178, 179, 183, 186, 187, 203, 214, 220, 223, 225, 247, 257, 259, 261, 261, 270, 281, 322, 322, 325, 332, 336, 338, 347, 348, 357, 368, 373, 379, 379, 379, 380, 384, 399, 400, 403, 426, 432, 439, 451, 453, 453, 453, 479, 485, 489, 492, 515, 519, 524, 534, 666, 667, 671, 672, 690, 702, 728, 732, 733, 740, 762, 763, 764, 768, 770, 772], "ζ = 1/4*": [23, 25, 40, 66, 68, 97, 99, 108, 115, 129, 130, 135, 146, 153, 157, 164, 171, 173, 179, 183, 192, 194, 204, 210, 221, 223, 229, 245, 255, 257, 261, 265, 268, 279, 322, 323, 325, 328, 338, 340, 349, 351, 358, 364, 375, 377, 378, 378, 379, 379, 400, 403, 407, 424, 433, 438, 451, 452, 453, 453, 480, 484, 489, 491, 515, 518, 527, 533, 666, 667, 671, 672, 692, 700, 730, 732, 733, 738, 763, 763, 764, 768, 770, 771], "ζ = 1/2": [44, 44, 50, 50, 78, 78, 101, 101, 121, 121, 137, 137, 145, 145, 158, 158, 177, 177, 178, 178, 202, 202, 202, 202, 223, 223, 237, 237, 255, 255, 264, 264, 272, 272, 324, 324, 324, 324, 340, 340, 356, 356, 357, 357, 374, 374, 377, 377, 379, 379, 401, 401, 417, 417, 436, 436, 452, 452, 453, 453, 482, 482, 490, 490, 516, 516, 531, 531, 667, 667, 672, 672, 696, 696, 733, 733, 734, 734, 764, 764, 766, 766, 770, 770]}, "(0, 0, ζ)": {"ζ = 0": [0, 0, 0, 79, 83, 84, 96, 114, 123, 127, 131, 133, 148, 157, 168, 168, 178, 179, 183, 183, 186, 189, 197, 214, 216, 221, 223, 225, 247, 258, 259, 261, 270, 281, 322, 322, 325, 332, 336, 337, 347, 348, 357, 373, 379, 379, 379, 379, 380, 384, 399, 400, 403, 415, 432, 439, 449, 453, 453, 453, 474, 479, 485, 489, 515, 519, 524, 541, 666, 671, 672, 685, 690, 700, 702, 728, 733, 759, 762, 763, 764, 768, 770, 795], "ζ = 1/4*": [51, 52, 81, 91, 92, 100, 104, 107, 125, 132, 138, 145, 152, 164, 166, 167, 172, 176, 178, 181, 185, 192, 197, 205, 206, 217, 218, 234, 248, 261, 262, 265, 269, 289, 312, 315, 331, 335, 342, 346, 347, 357, 358, 364, 374, 376, 379, 386, 386, 389, 395, 397, 404, 412, 419, 437, 438, 444, 452, 455, 468, 475, 478, 481, 514, 516, 518, 534, 667, 674, 678, 686, 687, 701, 702, 702, 757, 761, 762, 764, 768, 775, 775, 791], "ζ = 1/2": [89, 89, 93, 93, 104, 104, 106, 106, 143, 143, 144, 144, 156, 156, 159, 159, 171, 171, 184, 184, 192, 192, 201, 201, 209, 209, 214, 214, 261, 261, 267, 267, 289, 289, 301, 301, 338, 338, 346, 346, 353, 353, 361, 361, 377, 377, 380, 380, 388, 388, 392, 392, 405, 405, 426, 426, 441, 441, 444, 444, 469, 469, 476, 476, 510, 510, 521, 521, 671, 671, 681, 681, 696, 696, 697, 697, 763, 763, 764, 764, 779, 779, 781, 781]}}, "density_of_states": {"bin_width_cm-1": 50, "percent_of_modes": [0, 5, 9, 12, 8, 7, 8, 11, 10, 7, 4, 0, 0, 8, 3, 7, 1]}, "mean_frequency_cm-1": 374, "mean_frequency_by_element_cm-1": {"Li": 405, "Nd": 145, "Ge": 296, "O": 443}, "debye_temperature_of_the_mean_frequency_K": 717, "widest_gap_cm-1": 125, "branch_groups": [{"branches": 68, "range_cm-1": [0, 541], "kinetic_energy_percent": {"O": 50, "Nd": 18, "Li": 17, "Ge": 15}}, {"branches": 16, "range_cm-1": [666, 836], "kinetic_energy_percent": {"O": 87, "Ge": 12}}], "zero_point_energy_meV_per_atom": 69.5, "vibrational_free_energy_meV_per_atom": {"50 K": 69, "100 K": 68, "200 K": 60, "298 K": 44, "600 K": -39, "1000 K": -204}, "vibrational_entropy_J_per_K_mol_atoms": {"50 K": 1.0, "100 K": 4.2, "200 K": 11.8, "298 K": 18.5, "600 K": 33.3, "1000 K": 45.4}, "isochoric_heat_capacity_J_per_K_mol_atoms": {"50 K": 2.5, "100 K": 7.3, "200 K": 14.7, "298 K": 18.7, "600 K": 23.0, "1000 K": 24.2}, "isochoric_specific_heat_at_298_K_J_per_g_K": 0.455, "mean_on_site_force_constant_N_per_m": {"Li": 71, "Nd": 229, "Ge": 558, "O": 225}, "rms_displacement_along_one_axis_at_298_K_Å": {"Li": 0.109, "Nd": 0.065, "Ge": 0.062, "O": 0.082}, "rms_displacement_along_one_axis_at_0_K_Å": {"Li": 0.082, "Nd": 0.031, "Ge": 0.034, "O": 0.056}, "rms_displacement_by_axis_at_298_K_Å": {"Li": {"a": 0.096, "b": 0.132, "c": 0.096}, "Nd": {"a": 0.069, "b": 0.062, "c": 0.063}, "Ge": {"a": 0.056, "b": 0.065, "c": 0.064}, "O": {"a": 0.081, "b": 0.086, "c": 0.08}}}, "structure": {"cell": {"a": 5.105, "b": 11.95, "c": 5.403}, "sites": [["Li", "4c", 0, 0.2334, 0.25], ["Nd", "4c", 0, 0.887, 0.25], ["Ge", "4c", 0, 0.611, 0.25], ["O", "8d", 0.1755, 0.2973, 0.5473], ["O", "8d", 0.2506, 0.0431, 0.4136]], "relaxed_in": "r²SCAN", "starting_structure": "a measured one from the Crystallography Open Database"}, "ground_state": {"method": "r²SCAN", "program": "our DFT code", "energy_above_hull_meV_per_atom": 0, "magnetic_order_without_4f_moments": "none"}, "notes_on_the_results": {"notes": ["The zone's boundary is listed only where a wave doubles the cell. The softest mode there has 52% of its kinetic energy on Nd, 26% on Ge and 19% on O."]}, "run_times": {"this_property": ["Our DFT code, r²SCAN single point (28 atoms, 64 k-points): 31 s on 4 vCPUs (AMD EPYC).", "Our DFT code, r²SCAN single point, 104 runs: from 15 s (28 atoms, 64 k-points) to 63 s (56 atoms, 32 k-points) on 16 vCPUs, summing to 59 min.", "Our DFT code, r²SCAN DFPT permittivity and Born charges with their ground state (28 atoms, 36 k-points, 144-point k-mesh for the field's response in a reduced basis): 3.1 min on 16 vCPUs (AMD EPYC).", "phonopy, phonon spectrum and thermal properties from given force constants (28 atoms): 7 s on 4 vCPUs (AMD EPYC).", "phonopy, phonon density of states from given force constants (28 atoms): 4 s on 4 vCPUs (AMD EPYC).", "phonopy, phonon dispersion from given force constants (28 atoms): 2 s on 4 vCPUs (AMD EPYC).", "Together these used 17 vCPU-hours."]}}